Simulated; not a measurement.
{"material": "amorphous Ta₆₉Ga₂₆Bi₅ oxide", "family": "optical oxide films and glasses", "design": {"base": "Ta", "second": "Ga", "second_percent": 26, "third": "Bi", "third_percent": 5, "fourth": null, "fourth_percent": 0}, "nominal_atomic_percent": {"Bi": 1.57, "Ga": 8.15, "O": 68.65, "Ta": 21.63}, "method": "One cell of this glass, which learned potentials quenched from the melt and DFT then relaxed. One cell's values scatter about the glass's. Springs kept the hot anions from pairing. So fast a quench leaves more disorder than a real glass has, and the composition may really crystallise or unmix. VASP then calculated the cells in r²SCAN+rVV10 at one k-point, without spin. A cell counts as relaxed if no force is over 0.15 eV/Å. A learned potential proposes how the ions follow a strain or a field, and directions in which it slides are pinned. That can leave one cell's modulus a fifth too high. The moduli are Voigt's averages, an upper bound. Neighbours are counted within 1.32 times the cation's usual distance to its three nearest anions, and their means are over the cations. The mean bond length averages each kind of bond's median. The formation energy is from the elements' crystals and molecules, whose runs had their own cutoff and k-meshes, with no correction. The electrons' responses are plain r²SCAN's. The spectrum is of independent electrons on a finer mesh, with the empty bands raised by HSE06's shift. Tauc's line is fitted where α is 30,000 to 200,000 per cm, and no gap is given where it ends well below the cells' lowest transitions. The index is at 633 nm, from ε∞ in a finite field, with that spectrum's dispersion.", "check_against_measurements": {"summary": "Against measurements on dense films and bulk glasses of oxides and oxynitrides, this method's mean error, and its root-mean-square error in a change, were: density 1% low and 5% (45 cases); Young's modulus 18% low and 21% (29 cases); index 1% high and 3% (34 cases); dielectric constant κ 3% low and 37% (76 cases); Tauc gap 13% low and 23% (31 cases, and 1 with no value). Over amorphous materials of all sorts, they were 1% high and 2% for 50 bond lengths, and 1% high and 13% for 53 coordination numbers. No formation energy or thermal conductivity was compared.", "properties": {"density": {"bar": "met", "least_change_taken_as_resolved": "12%"}, "Young's modulus": {"bar": "missed, with an error in a change of 21% (23% among films), against a bar of 11% and 64% for predicting no change", "least_change_taken_as_resolved": "26%"}, "refractive index": {"bar": "missed, with an error in a change of 4.1% among films, against a bar of 3.5% and 19% for predicting no change", "least_change_taken_as_resolved": "7%"}, "dielectric constant κ": {"bar": "missed, with an error in a change of 37% (45% among films), against a bar of 15% and 90% for predicting no change", "least_change_taken_as_resolved": "57%"}, "Tauc gap": {"bar": "missed, with an error in a change of 23%, against a bar of 9% and 39% for predicting no change", "least_change_taken_as_resolved": "26%"}, "mean bond length": {"bar": "missed, with an error in a change of 2.7% among films, against a bar of 2% and 22% for predicting no change", "least_change_taken_as_resolved": "4%"}, "mean coordination number": {"bar": "missed, with an error in a change of 13% (15% among films), against a bar of 10% and 69% for predicting no change", "least_change_taken_as_resolved": "17%"}}}, "atoms_in_the_cell": {"Bi": 1, "Ga": 9, "O": 70, "Ta": 22}, "density_g_per_cm3": 6.952, "youngs_modulus_gpa": 90.525, "mean_coordination": 5.188, "mean_bond_length_angstrom": 1.956, "formation_energy_ev_per_atom": -2.735, "static_dielectric_constant": 15.571, "refractive_index": 2.029, "tauc_gap_ev": 4.744, "bulk_modulus_gpa": 73.858, "shear_modulus_gpa": 34.932, "electronic_dielectric_constant": 3.96, "hse06_gap_between_levels_at_gamma_ev": 4.359, "failures": [], "structure_from_the_learned_potential": {"cubic_cell_side_angstrom": 11.255, "positions_angstrom": {"Bi": [[1.538, 8.17, 10.453]], "Ga": [[4.975, 9.393, 5.772], [7.486, 1.452, 1.336], [0.394, 3.049, 9.519], [3.414, 9.508, 2.833], [8.525, 10.304, 3.164], [5.419, 0.175, 3.188], [9.943, 6.546, 6.629], [2.148, 10.364, 5.468], [6.551, 2.527, 7.922]], "O": [[3.326, 0.552, 11.096], [9.069, 0.529, 4.06], [0.746, 6.898, 9.022], [0.905, 0.208, 11.017], [0.352, 7.103, 3.88], [4.594, 4.564, 8.318], [5.77, 1.671, 4.068], [0.895, 3.493, 7.639], [3.201, 3.163, 6.337], [10.123, 9.461, 2.63], [7.942, 8.805, 3.98], [4.576, 4.458, 10.859], [8.784, 5.912, 7.907], [0.253, 3.38, 0.149], [6.855, 5.836, 9.18], [2.5, 2.505, 1.507], [3.99, 8.316, 1.626], [3.33, 7.087, 10.158], [7.771, 3.396, 8.982], [5.856, 3.15, 6.325], [10.346, 8.162, 7.354], [3.36, 9.538, 6.455], [0.818, 10.077, 8.843], [7.474, 5.143, 3.717], [2.211, 4.62, 9.521], [2.131, 0.872, 4.926], [0.979, 3.557, 4.738], [2.185, 2.209, 9.695], [5.055, 2.022, 9.049], [7.069, 11.143, 2.329], [4.954, 9.812, 3.937], [6.145, 7.227, 2.691], [10.165, 3.789, 2.618], [3.697, 0.105, 2.414], [0.469, 1.298, 2.203], [6.028, 5.579, 6.4], [10.243, 9.449, 11.101], [6.674, 11.088, 9.266], [1.881, 0.896, 7.527], [0.266, 7.583, 1.169], [2.881, 5.819, 7.189], [5.97, 1.406, 0.326], [5.234, 7.367, 8.217], [9.105, 6.487, 2.066], [8.995, 0.875, 0.41], [7.591, 8.607, 7.828], [5.483, 9.895, 0.132], [9.136, 6.781, 10.537], [5.837, 6.878, 11.161], [4.978, 4.358, 4.338], [6.185, 10.56, 6.462], [0.26, 5.754, 6.227], [9.12, 10.622, 6.449], [1.379, 4.922, 2.528], [8.373, 4.441, 0.301], [5.976, 7.836, 5.615], [7.451, 2.958, 2.452], [7.786, 1.267, 7.247], [2.977, 5.671, 4.812], [2.042, 9.131, 4.0], [10.822, 1.683, 6.161], [8.289, 2.965, 5.233], [10.464, 4.522, 9.278], [10.731, 1.47, 9.34], [8.4, 6.768, 5.701], [0.416, 10.134, 5.941], [3.786, 10.72, 9.035], [1.66, 9.891, 1.722], [7.765, 8.696, 1.05], [9.349, 10.574, 8.922]], "Ta": [[1.515, 2.219, 6.08], [5.187, 0.182, 10.398], [5.81, 8.224, 1.101], [10.195, 0.075, 10.503], [1.314, 5.398, 8.016], [0.717, 3.213, 1.868], [8.61, 4.638, 2.161], [1.253, 5.419, 4.345], [7.531, 10.495, 7.708], [9.091, 1.331, 5.723], [4.294, 4.69, 6.129], [2.141, 0.275, 9.268], [9.425, 7.888, 0.669], [10.689, 9.9, 7.452], [0.512, 8.634, 2.746], [6.997, 6.799, 7.465], [6.541, 3.308, 4.405], [3.771, 3.414, 9.613], [8.666, 4.883, 9.647], [7.147, 7.203, 4.289], [2.094, 0.629, 1.373], [4.861, 6.199, 9.634]]}}, "structure_relaxed_by_dft": {"cubic_cell_side_angstrom": 11.235, "positions_angstrom": {"Bi": [[1.555, 8.221, 10.495]], "Ga": [[4.94, 9.375, 5.769], [7.468, 1.455, 1.333], [0.392, 3.044, 9.488], [3.374, 9.49, 2.803], [8.481, 10.258, 3.137], [5.384, 0.175, 3.188], [9.939, 6.501, 6.584], [2.125, 10.341, 5.46], [6.547, 2.52, 7.922]], "O": [[3.317, 0.564, 11.068], [9.041, 0.509, 4.037], [0.763, 6.931, 9.057], [0.9, 0.213, 10.996], [0.302, 7.068, 3.891], [4.591, 4.539, 8.306], [5.76, 1.661, 4.084], [0.945, 3.481, 7.628], [3.208, 3.145, 6.296], [10.078, 9.403, 2.619], [7.87, 8.781, 3.976], [4.607, 4.476, 10.859], [8.771, 5.872, 7.861], [0.263, 3.397, 0.14], [6.861, 5.795, 9.159], [2.52, 2.53, 1.461], [3.951, 8.292, 1.584], [3.347, 7.089, 10.178], [7.788, 3.361, 8.991], [5.839, 3.141, 6.332], [10.366, 8.103, 7.337], [3.322, 9.502, 6.468], [0.814, 10.05, 8.836], [7.456, 5.122, 3.72], [2.233, 4.632, 9.539], [2.117, 0.863, 4.885], [1.001, 3.535, 4.669], [2.184, 2.205, 9.659], [5.046, 2.0, 9.031], [7.033, 11.132, 2.324], [4.924, 9.771, 3.916], [6.103, 7.182, 2.683], [10.189, 3.842, 2.639], [3.665, 0.12, 2.414], [0.483, 1.35, 2.226], [6.046, 5.556, 6.349], [10.256, 9.424, 11.064], [6.666, 11.043, 9.267], [1.88, 0.872, 7.487], [0.266, 7.558, 1.164], [2.87, 5.792, 7.21], [5.951, 1.458, 0.316], [5.239, 7.337, 8.201], [9.069, 6.488, 2.051], [8.981, 0.86, 0.414], [7.591, 8.587, 7.81], [5.474, 9.928, 0.192], [9.093, 6.774, 10.507], [5.882, 6.929, 11.119], [4.95, 4.348, 4.335], [6.154, 10.554, 6.442], [0.297, 5.714, 6.223], [9.102, 10.588, 6.429], [1.437, 4.977, 2.499], [8.416, 4.414, 0.292], [5.945, 7.825, 5.63], [7.448, 2.958, 2.457], [7.782, 1.26, 7.237], [2.976, 5.7, 4.836], [2.024, 9.074, 4.002], [10.809, 1.702, 6.134], [8.281, 2.966, 5.233], [10.495, 4.564, 9.222], [10.709, 1.461, 9.305], [8.393, 6.773, 5.675], [0.382, 10.123, 5.908], [3.782, 10.667, 9.029], [1.628, 9.884, 1.726], [7.762, 8.72, 1.079], [9.327, 10.541, 8.89]], "Ta": [[1.519, 2.212, 6.057], [5.176, 0.203, 10.386], [5.796, 8.235, 1.124], [10.17, 0.068, 10.469], [1.292, 5.407, 8.057], [0.76, 3.267, 1.863], [8.602, 4.622, 2.161], [1.262, 5.409, 4.342], [7.509, 10.48, 7.684], [9.077, 1.322, 5.699], [4.275, 4.69, 6.137], [2.144, 0.275, 9.247], [9.403, 7.876, 0.67], [10.667, 9.854, 7.438], [0.495, 8.597, 2.761], [6.994, 6.786, 7.443], [6.523, 3.307, 4.417], [3.781, 3.416, 9.628], [8.661, 4.88, 9.623], [7.094, 7.161, 4.292], [2.072, 0.648, 1.372], [4.867, 6.196, 9.65]]}}, "run_times": ["melt and quench on the learned potential PET-MAD-S 1.6 (with VASP's single points, to correct its pressure), 6 runs (102 atoms): 7,367 to 8,514 s each on 4 vCPUs (AMD EPYC).", "r²SCAN+rVV10 relaxation in VASP, 6 runs (102 atoms): 966 to 2,198 s each on 16 vCPUs (AMD EPYC, Intel Xeon).", "r²SCAN response to a field in VASP, 4 runs (102 atoms): 1,494 to 3,652 s each on 16 vCPUs (AMD EPYC, Intel Xeon).", "r²SCAN+rVV10 force constants in VASP, 4 runs (102 atoms): 878 to 1,330 s each on 16 vCPUs (AMD EPYC, Intel Xeon).", "r²SCAN+rVV10 elastic constants in VASP, 6 runs (102 atoms): 1,628 to 2,728 s each on 16 vCPUs (AMD EPYC, Intel Xeon).", "HSE06 levels in VASP, 4 runs (102 atoms): 362 to 476 s each on 16 vCPUs (AMD EPYC).", "r²SCAN optical spectrum in VASP, 4 runs (102 atoms): 600 to 1,362 s each on 16 vCPUs (AMD EPYC, Intel Xeon)."]}